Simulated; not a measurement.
{"formula": "SbClF8", "space_group": "P-1", "property": "Bader charges", "method": {"name": "r²SCAN+rVV10, with Bader's analysis of the density", "program": "our DFT code", "known_error": "In our tests on over 100 crystals, our DFT code's and VASP's mean charges of an element differed by 0.01 e in the median, and by about 0.3 e at most, in perchlorates, where our DFT code's match a calculation with all the electrons."}, "notes": ["Sites are numbered by element in the order of the structure's list, and are given only where an element's atoms differ by 0.05 e or more.", "A Bader charge is not an oxidation state: in a salt it's usually smaller, and in an alloy it also counts how the atoms share the space.", "Our own script averages the atoms' charges, and gives any maximum of the density on a bond between two like atoms of a non-metal or metalloid to those atoms.", "The values leave out spin–orbit coupling.", "The remaining notes are on the crystal's structure and ground state.", "In a crystal of molecules, the gap in r²SCAN+rVV10 was typically 35 to 45% narrower than by G₀W₀ in our tests."], "values": {"mean_charges_e": {"Sb": 3.4, "Cl": 1.51, "F": -0.61}, "charges_of_unlike_sites_e": {"F1": -0.69, "F2": -0.69, "F3": -0.7, "F4": -0.67, "F5": -0.7, "F6": -0.7, "F7": -0.38, "F8": -0.38}, "mean_basin_volumes_Å3": {"Sb": 8.2, "Cl": 14.2, "F": 14.7}}, "structure": {"cell": {"a": 4.982, "b": 5.501, "c": 10.274, "alpha": 91.58, "beta": 95.82, "gamma": 92.94}, "sites": [["Sb", "1a", 0, 0, 0], ["Sb", "1b", 0, 0, 0.5], ["Cl", "2i", 0.427, 0.3983, 0.2526], ["F", "2i", 0.1122, 0.7263, 0.4114], ["F", "2i", 0.1238, 0.2108, 0.3679], ["F", "2i", 0.1808, 0.841, 0.1394], ["F", "2i", 0.178, 0.3092, 0.0632], ["F", "2i", 0.2801, 0.9433, 0.8957], ["F", "2i", 0.3361, 0.0369, 0.6017], ["F", "2i", 0.3722, 0.4646, 0.8346], ["F", "2i", 0.398, 0.5399, 0.612]], "relaxed_in": "r²SCAN+rVV10", "starting_structure": "a calculated one from the Materials Project"}, "ground_state": {"method": "r²SCAN+rVV10", "program": "our DFT code", "energy_above_hull_meV_per_atom": 0, "magnetic_order": "none"}, "run_times": {"this_property": ["Our DFT code, r²SCAN+rVV10 single point with Bader charges (20 atoms, 144 k-points): 19 s on 16 vCPUs (AMD EPYC)."]}}